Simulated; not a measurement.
{"formula": "Cs2KLuCl6", "space_group": "Fm-3m", "property": "electric field gradients and quadrupole couplings", "method": {"name": "r²SCAN+rVV10", "program": "dft", "known_error": "In our tests on 74 crystals, 83 quadrupole couplings of various elements lay typically 10% from the measured ones, and within 25% four times in five, though small ones can be far off."}, "notes": ["The gradients are for atoms at rest. Vzz is the tensor's principal value of largest size. A coupling is the size of eQVzz/h, for the isotope's tabulated quadrupole moment Q (Stone, IAEA, INDC(NDS)-0833, 2021).", "Spin–orbit coupling is left out, which can move the gradients at and beside Lu. In our tests it moved some heavy elements' by next to nothing, and Bi's in Bi₂Se₃ by over half.", "The remaining notes are on the crystal's structure and ground state.", "The gap of a halide in r²SCAN+rVV10 is typically 25 to 35% too narrow, by our tests."], "values": {"sites": {"Cs": {"Vzz_1e21_V_per_m2": 0.0}, "K": {"Vzz_1e21_V_per_m2": 0.0}, "Lu": {"Vzz_1e21_V_per_m2": 0.0}, "Cl": {"Vzz_1e21_V_per_m2": 2.92, "asymmetry": 0.0, "Vzz_axis": "along ⟨100⟩ (towards a neighbouring Lu)", "isotope": "35Cl", "quadrupole_coupling_size_MHz": 5.76, "highest_NQR_line_MHz": 2.88}}}, "structure": {"cell": {"a": 10.971}, "sites": [["Cs", "8c", 0.25, 0.25, 0.25], ["K", "4a", 0, 0, 0], ["Lu", "4b", 0.5, 0.5, 0.5], ["Cl", "24e", 0.2664, 0, 0]], "relaxed_in": "r²SCAN+rVV10", "starting_structure": "a calculated one from the Materials Project"}, "ground_state": {"method": "r²SCAN+rVV10", "program": "dft", "energy_above_hull_meV_per_atom": 6, "magnetic_order": "none"}, "notes_on_the_results": {"notes": ["Among the atoms of Cl, Vzz lies along 3 different directions.", "By Löwdin's projections, Cl's p orbital along the axis of Vzz holds 1.81 electrons, and the two across it 1.86 each on average. These counts move charge from anions to cations, so they compare only between sites with like neighbours, and to about 0.03 electron. In our tests an imbalance of under 0.2 electron followed the gradient poorly."]}, "run_times": {"this_property": ["r²SCAN+rVV10 single point with electric field gradients (10 atoms, 5×5×5 k-mesh): 17 s on 4 vCPUs (Intel Xeon).", "r²SCAN+rVV10 single point (10 atoms, 5×5×5 k-mesh): 19 s on 4 vCPUs (Intel Xeon).", "Together these used 2.4 vCPU-minutes."]}}